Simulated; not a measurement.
{"formula": "Rb2KRuF6", "space_group": "C2/m", "property": "relaxed structure and formation energy", "method": {"name": "r²SCAN", "program": "dft", "known_error": "On oxides and halides in our tests, it missed measured formation enthalpies by 0.07 eV per atom and volumes by 1% on average. Its competing phases and elements may have used any of our builds. Put on one zero, their energies agreed within 0.13 meV per atom in nine of ten, but about one magnetic run in fifty ended in another state."}, "notes": ["A learned potential took the relaxation's first steps, and DFT finished it. No distortion of lower symmetry was looked for, except any that an order of spins or orbitals brings, so the crystal may be unstable against one.", "The hull is built from a list of measured and predicted phases of these elements, in the same method. Most of those were relaxed by a learned potential and then loosely by DFT, which in a few left the potential's cell as it was.", "In our tests the cohesive energies of 22 transition metals missed by 0.4 eV per atom on average, and a compound carries its elements' errors in proportion.", "A label such as F1 counts that element's sites, in the structure's order.", "The formation energy is relative to bcc Rb, bcc K, hcp Ru and F₂ molecules.", "The calculation leaves out spin–orbit coupling, which is strong on Ru, and can change or remove the moments, and with them the order and any gap.", "r²SCAN can choose the wrong magnetic order, or give one to a crystal that really has none."], "caution": "Some of these results are doubtful; see the notes after them.", "structure": {"cell": {"a": 10.9, "b": 6.17, "c": 6.421, "beta": 124.5}, "sites": [["Rb", "4i", 0.2452, 0, 0.7443], ["K", "2a", 0, 0, 0], ["Ru", "2d", 0, 0.5, 0.5], ["F", "4i", 0.2779, 0, 0.2156], ["F", "8j", 0.0343, 0.274, 0.319]], "relaxed_in": "r²SCAN", "before_relaxation": {"source": "a calculated one from the Materials Project", "space_group": "Fm-3m", "cell": {"a": 9.115}, "sites": [["Rb", "8c", 0.25, 0.25, 0.25], ["K", "4a", 0, 0, 0], ["Ru", "4b", 0.5, 0.5, 0.5], ["F", "24e", 0.2776, 0, 0]]}}, "values": {"formation_energy_eV_per_atom": -2.629, "energy_above_hull_meV_per_atom": 1, "cohesive_energy_eV_per_atom": 4.02, "band_gap_eV": 0.81, "gap_is_direct": true, "least_direct_gap_eV": 0.81, "density_g_per_cm3": 3.97, "volume_Å3_per_atom": 17.79, "magnetic_order": "ferromagnetic", "kind_of_order_is_decided_in_this_method": false, "net_moment_μB_per_formula_unit": 1.0, "dimensions_of_bonding": 3, "is_polar": false, "nearest_neighbours_Å": {"Ru–F": 1.98, "K–F": 2.51, "Rb–F": 2.84}, "neighbours": {"Rb": "12 F at 2.84 to 3.61 Å [distorted RbF₁₂ cuboctahedron]", "K": "6 F (4 at 2.51 and 2 at 2.52 Å) [KF₆ octahedron, angles 84 to 96°]", "Ru": "6 F (4 at 1.98 and 2 at 2.05 Å) [RuF₆ octahedron]", "F1": "1 Ru at 2.05 Å, 1 K at 2.52 Å and 3 Rb (1 at 2.84 and 2 at 3.12 Å)", "F2": "1 Ru at 1.98 Å, 1 K at 2.51 Å and 4 Rb at 2.91 to 3.51 Å"}, "shortest_distances_of_other_pairs_Å": {"Rb–Ru": 3.79, "Rb–K": 3.84}, "lowest_mixture_of_other_formulas": [{"formula": "Rb2RuF6", "space_group": "P-3m1", "share_of_atoms": 0.675, "formation_energy_eV_per_atom": -2.604, "structure_is_from": "OQMD"}, {"formula": "KF", "space_group": "Fm-3m", "share_of_atoms": 0.2, "formation_energy_eV_per_atom": -2.929, "structure_is_from": "the Materials Project"}, {"formula": "RbF", "space_group": "Fm-3m", "share_of_atoms": 0.1, "formation_energy_eV_per_atom": -2.87, "structure_is_from": "the Materials Project"}, {"formula": "Ru", "share_of_atoms": 0.025}], "energy_above_that_mixture_meV_per_atom": 1}, "notes_on_the_results": {"notes": ["The crystal's relaxation began in space group Fm-3m with 10 atoms in the primitive cell, and didn't keep that symmetry.", "Another structure of this formula, one from the Materials Project in space group Fm-3m, lies 4 meV per atom above the crystal, which counts as a tie, and has nearly the same volume.", "The magnetic order is undecided, since the lowest states are too close to rank with confidence.", "The band gap is direct, at the zone-boundary point k = (1, 0, 0). Both edges of the gap belong to the minority spin. The valence bands are as high at the zone-boundary point k = (0.5, 0.5, −0.5), to within 0.01 eV. Here k is in the reciprocal axes of the conventional cell.", "Without a U, the gap in r²SCAN of a compound with moments on an open d shell can be several times too narrow."]}, "run_times": {"relaxation_and_ground_state": ["The learned potential PET-MAD, first guess at the structure, which DFT may not use (10 atoms): 10 s on 4 vCPUs (AMD EPYC).", "r²SCAN single point, 8 runs (10 atoms, spin-polarised): from 12 s (128 k-points, light settings) to 34 s (8×8×8 k-mesh) on 4 vCPUs (Intel Xeon), summing to 2.2 min.", "r²SCAN relaxation (10 atoms, 6×6×6 k-mesh, spin-polarised, 4 steps): 10 s on 16 vCPUs (AMD EPYC).", "r²SCAN single point, 6 runs: from 6 s (10 atoms, 5×5×5 k-mesh, light settings) to 28 s (10 atoms, 200 k-points, spin-polarised) on 4 vCPUs (Intel Xeon), summing to 1.8 min.", "r²SCAN single point, 5 runs (spin-polarised): from 8 s (10 atoms, 6×6×6 k-mesh) to 75 s (40 atoms, 64 k-points, light settings) on 16 vCPUs, summing to 2.5 min.", "r²SCAN relaxation, 4 runs (spin-polarised): from 11 s (20 atoms, 64 k-points, 5 steps) to 46 s (40 atoms, 36 k-points, 12 steps) on 16 vCPUs, summing to 1.7 min.", "r²SCAN single point with band energies, 2 runs (10 atoms, 6×6×6 k-mesh, spin-polarised): 26 s (bands at 74 k-points) and 27 s (bands at 220 k-points) on 16 vCPUs (Intel Xeon).", "Together these used 1.7 vCPU-hours."]}}